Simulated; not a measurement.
{"formula": "Mg2Pb", "space_group": "Fm-3m", "property": "relaxed structure and ground state", "method": {"name": "revPBE+D3", "program": "dft", "in_general": "The crystal is relaxed with density functional theory in a plane-wave PAW code, using revPBE+D3, with spin. That is revPBE, a GGA functional, with the D3(BJ) correction for dispersion forces. DFT starts from a learned potential's guess (PET-MAD or PET-OMat) where that lies near the starting structure, and from the starting structure too where the guess goes far. A few collinear magnetic orders are tried wherever a moment survives, and the relaxation keeps the starting symmetry unless such an order lowers it. All this is at 0 K, for perfectly ordered crystals, without zero-point energy, spin–orbit coupling or a Hubbard U."}, "structure": {"cell": {"a": 6.757}, "sites": [["Mg", "8c", 0.25, 0.25, 0.25], ["Pb", "4a", 0, 0, 0]], "relaxed_in": "revPBE+D3", "starting_structure": "a measured one from the Crystallography Open Database", "before_relaxation": {"space_group": "Fm-3m", "cell": {"a": 6.815}, "sites": [["Mg", "8c", 0.25, 0.25, 0.25], ["Pb", "4a", 0, 0, 0]]}}, "values": {"volume_Å3_per_atom": 25.7, "density_g_per_cm3": 5.51, "formation_energy_eV_per_atom": -0.012, "band_gap_eV": 0.0, "magnetic_order": "none"}, "measured": ["Measured at an unlisted temperature: a = 6.815 Å (Fässler and Kronseder, Zeitschrift für Kristallographie - New Crystal Structures 214, 438, 1999; COD 8101623). The relaxed volume is 2.5% smaller."], "notes_on_the_results": {"notes": ["Relaxed Mg₂Pb: space group Fm-3m, 3 atoms in the primitive cell, 25.70 Å³ per atom, 5.51 g/cm³", "Neighbours: Mg has 4 Pb at 2.93 Å and 6 Mg at 3.38 Å. Pb has 8 Mg at 2.93 Å [cube].", "Formation energy: −0.012 eV per atom, from hcp Mg (space group P6_3/mmc) and fcc Pb (space group Fm-3m).", "Magnetism: no moments survive from a start with parallel spins.", "Band gap (revPBE+D3): none, or under 0.05 eV, as the valence and conduction bands touch or nearly do. The density of states at the Fermi level, averaged over about 0.1 eV, is 0.06 per eV per atom."]}, "run_times": {"this_calculation": ["revPBE+D3 single point, 3 runs (3 atoms): from 4 s (432 k-points, light settings) to 8 s (5×5×5 k-mesh, spin-polarised) on 4 vCPUs (Intel Xeon), summing to 18 s.", "revPBE+D3 relaxation, 2 runs (3 atoms): 10 s (8×8×8 k-mesh, 3 steps) and 26 s (14×14×14 k-mesh, 4 steps) on 4 vCPUs (Intel Xeon).", "revPBE+D3 single point with band energies, 3 runs (3 atoms, 8×8×8 k-mesh): from 4 s (bands at 298 k-points) to 7 s (bands at 108 k-points) on 4 vCPUs (Intel Xeon), summing to 16 s.", "s-dftd3, D3 dispersion energies at several volumes (3 atoms): 1 s on 4 vCPUs (AMD EPYC).", "Together these used 4.7 vCPU-minutes."]}}